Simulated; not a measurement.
{"formula": "Ca2Pt4CuAl3", "space_group": "P-4m2", "property": "optical response and colour of a metal", "method": {"name": "r²SCAN", "program": "dft", "known_error": "In our tests on 21 metals, its reflectance near 633 nm missed the measured one by 4 percentage points in the median, but by 19 to 28 in copper, TiN and AuAl₂, and in an earlier test by 38 in VN."}, "notes": ["The spectrum is that of independent particles, without local fields or spin–orbit coupling. The free electrons' damping isn't calculated, but taken as 0.1 eV. The transitions between bands are smeared by 0.1 eV, and their lifetimes, which would smooth peaks and dips, are left out.", "A reflectance is a flat surface's at normal incidence, and the colour is that of its mirror reflection in daylight. They and ε are means over polarisations. The film is free-standing and has that mean ε, and the sunlight is AM1.5G. The sphere is far smaller than the wavelength, and a value for a range is a mean over photon energy.", "The lowest plasmon is taken as the first energy at which ε₁ rises through zero with an ε₂ under 2, or under 5 if that zero is sharp. The strongest peak of energy loss can lie far higher. Over 8 eV ε₁ often grazes zero, so the plasmon can be many eV wide, and another zero could have counted. Its energy hasn't been tested against measurement."], "values": {"unscreened_plasma_energy_of_free_electrons_eV": 4.19, "least_unscreened_plasma_energy_over_polarisations_eV": 4.0, "polarisation_of_plasmon_and_onset": "none, as they are those of the mean ε", "lowest_plasmon_eV": 13.86, "interband_onset_eV": null, "reflectance_percent": {"450 nm": 52, "550 nm": 63, "633 nm": 63, "650 nm": 64}, "permittivity_at_633_nm": {"ε1": -8.8, "ε2": 17}, "interband_ε2": {"0.5 eV": 106, "0.75 eV": 64, "1 eV": 44, "1.25 eV": 33, "1.5 eV": 22, "2 eV": 16, "3 eV": 8.8, "5 eV": 5.9}, "plasmonic_quality_−ε1/ε2_at_633_nm": 0.53, "colour_CIELAB": {"L*": 83, "a*": -2, "b*": 9, "C*": 9}, "sunlight_absorbed_by_an_opaque_piece_percent": 34, "daylight_through_a_10_nm_film_percent": 30, "width_of_hyperbolic_range_eV": 0.0, "absorption_of_a_small_sphere_in_water_um2_per_um3": {"400 to 700 nm": 23, "700 to 1350 nm": 4.4}, "mean_interband_ε2_from_800_to_2500_nm": 50}, "structure": {"cell": {"a": 4.119, "c": 10.706}, "sites": [["Ca", "2g", 0, 0.5, 0.2592], ["Pt", "1a", 0, 0, 0], ["Pt", "1b", 0.5, 0.5, 0], ["Pt", "2g", 0, 0.5, 0.6398], ["Cu", "1c", 0.5, 0.5, 0.5], ["Al", "1d", 0, 0, 0.5], ["Al", "2g", 0, 0.5, 0.8688]], "relaxed_in": "r²SCAN", "starting_structure": "a calculated one from the Alexandria database"}, "ground_state": {"method": "r²SCAN", "program": "dft", "energy_above_hull_meV_per_atom": 35, "magnetic_order": "none"}, "notes_on_the_results": {"notes": ["The free electrons' plasma energy is 4.19 eV (4.3 across c and 4.0 along c). The mean ε₁ first rises through zero at 7.59 eV, but with an ε₂ of 3.1 that is too damped to count as a plasmon. With such a loss a zero counts only if its width is under a fifth of its energy, and this one's width is more than that energy. The lowest zero that is sharp, or has little loss, is the plasmon at 13.86 eV.", "Up to 8 eV, the mean ε₂ of the transitions between bands has a local peak of 107 at 0.5 eV. It is already over 1 at 0.3 eV, the lowest energy that is looked at, so no onset is given. A clear window, in which it stays under 1 just above the plasmon, is looked for only where the plasmon lies under 5 eV.", "The absorption of a small sphere of it in water has no strong, clear peak between 0.5 and 5 eV, but rises to 74 μm² per μm³ by 5 eV. The sphere's plasmon needs ε₁ near −3.5 and a small ε₂.", "From 4.24 eV to 4.98 eV, ε₁ is negative for one polarisation and positive for another, and that is the widest of several such stretches. But to count as hyperbolic it has to be larger in size than ε₂ in both, and no such range is 0.05 eV wide. Within that stretch it comes nearest at 4.70 eV, where ε is −0.99 + 5.2i across c and 1.1 + 5.7i along c."]}, "run_times": {"this_property": ["r²SCAN single point with independent-particle optics (10 atoms, 324 k-points, 162-point k-mesh for the optics, 148 bands, k·p interpolation between the k-points): 1.9 min on 4 vCPUs (AMD EPYC)."]}}